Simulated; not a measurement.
{"formula": "MgGa2SiN4", "space_group": "I-42m", "property": "point defect", "of": {"defect": "Si on Ga's site"}, "method": {"name": "r²SCAN supercell at one k-point, searched from several starting structures in PBEsol, corrected for its size, and set against HSE06's band edges", "program": "VASP 6.6.1, with our DFT code for the band edges and the permittivity, and pydefect 0.10.1 for the correction", "known_error": "This sort of defect wasn't checked systematically, but donors' levels deeper than 0.1 eV were 0.4 eV from measured ones on average, and anion vacancies' 0.6 eV; formation energies were 0.5 eV off for Schottky and Frenkel pairs, nearly all in halides, and a like calculation of neutral oxygen vacancies was 0.8 eV off."}, "notes": ["Charges from +1 to −1 were calculated, in a supercell of 80 atoms whose images lie 9.6 Å apart. There, at one mean-value k-point, away from Γ, VASP relaxed ten defect structures with PBEsol, and then, with r²SCAN, the best at each charge that the defect held. A relaxation stops, often at its first step in the second functional, once it is predicted to gain under 4 meV more in the first or 8 meV in the second, and that gain is counted. One that runs out of steps may have up to 50 meV left. The size correction (after Kumagai and Oba) uses a static permittivity of 8.8 to 9.5 by axis.", "The remaining notes are on the crystal's structure and ground state.", "The gap in r²SCAN is typically 20 to 30% too narrow, by our tests."], "caution": "Some of these results are doubtful; see the notes after them.", "values": {"host_band_gap_eV": 4.19, "stable_charges": [1, 0], "transition_levels": [{"charges": "+1/0", "above_valence_band_eV": 4.15, "below_conduction_band_eV": 0.05, "kind": "shallow donor"}], "formation_energy_with_fermi_level_at_valence_band_top_eV": {"+1": -2.36, "0": 1.78}, "formation_energy_with_fermi_level_in_mid_gap_eV": -0.27, "growth_for_these_energies": {"favours_the_defect": "most", "chemical_potentials_from_elements_at_0_K_eV": {"Si": -1.25, "Ga": 0.0}, "in_equilibrium_with": ["the phases into which the crystal would decompose, in its place", "elemental Ga", "solid GaN from the Materials Project", "solid Si₃N₄ from the Materials Project"]}, "opposite_growth": {"chemical_potentials_from_elements_at_0_K_eV": {"Si": -2.57, "Ga": -0.28}, "in_equilibrium_with": ["the phases into which the crystal would decompose, in its place", "N₂ gas at 1000 K and 1 bar", "solid GaN from the Materials Project", "solid MgSiN₂ from the Materials Project", "solid Mg₃N₂ from the Materials Project"], "adds_to_formation_energy_eV": 1.04}}, "structure": {"cell": {"a": 4.538, "c": 8.505}, "sites": [["Mg", "2a", 0, 0, 0], ["Ga", "4d", 0, 0.5, 0.25], ["Si", "2b", 0, 0, 0.5], ["N", "8i", 0.2211, 0.2211, 0.3793]], "relaxed_in": "r²SCAN", "starting_structure": "a calculated one from the Alexandria database"}, "ground_state": {"method": "r²SCAN", "program": "our DFT code", "energy_above_hull_meV_per_atom": 29, "magnetic_order": "none"}, "notes_on_the_results": {"notes": ["Aligned by the mean electrostatic potential, HSE06's valence-band top lies 0.64 eV below r²SCAN's, and its conduction-band bottom 0.23 eV above r²SCAN's, whose gap is 3.32 eV with the supercell's settings. Unless it is said below, a deep level stays put while those edges move, so its depth changes by that edge's shift.", "The level (+1/0) is shallow: no deeper state of its electron was found by a search that began in PBEsol, and a hydrogen-like model with a calculated band mass of 0.28 free-electron masses binds it by roughly 0.047 eV.", "At a charge of +1, it has 4 N at 1.78 Å, where Ga had 4 N at 1.95 Å.", "These energies put the crystal 29 meV per atom above its competing phases of other formulas, which is within the functional's error, so it is taken as level with them, which narrows the chemical potentials' range or fixes them.", "At a charge of −1 the extra electrons spread widely from each of the search's usual starting structures that settled in PBEsol, whose conduction band lies too low. So three distorted starting structures were relaxed again at a k-point where that band lies 0.91 eV higher. The lowest structure that kept those electrons localised was relaxed in r²SCAN at the usual k-point, and kept them there too.", "With the Fermi level at the valence-band top, the formation energy is 7.35 eV at a charge of −1. By these runs that charge is never stable, and in a larger cell the defect may not keep it.", "N₂ is taken as no richer than at 1000 K and 1 bar, and all else is at 0 K. With the Fermi level less than 2.36 eV above the valence-band top its energy is below zero, so it would form until it had pushed the Fermi level back.", "Only the nearest neighbours are listed, so longer bonds may be left out. HSE06 often makes so wide a gap too narrow, by a few tenths of an eV or, in the widest, by over 2 eV, so levels may lie further from one edge or both than is given, and one just inside the true gap may be missed. The edges' error also passes into the formation energies of charged states, and of those with a shallow or localised carrier."]}, "run_times": {"this_property": ["Our DFT code, r²SCAN single point (8 atoms, 5×5×5 k-mesh): 7 s on 4 vCPUs (AMD EPYC).", "Our DFT code, HSE06 single point with band energies (8 atoms, 75 k-points, bands at 3 k-points): 24 s on 16 vCPUs (AMD EPYC).", "Our DFT code, r²SCAN single point with band energies (8 atoms, 245 k-points, bands at 4 k-points): 8 s on 4 vCPUs (AMD EPYC).", "Our DFT code, r²SCAN DFPT Γ-point phonons, permittivity and Born charges with their ground state (8 atoms, 5×5×5 k-mesh, further k-points of its own for the field's response): 4 s on one H100 GPU.", "pydefect, finite-size charge corrections, 10 runs: 2 s each on 4 vCPUs (Intel Xeon), summing to 20 s.", "Its runs, timed or not, include those on the perfect crystal, and any on an element, but not those behind its hull of competing phases."]}}